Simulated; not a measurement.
{"material": "amorphous SiO₂/largely crystalline HfO₂ with an oxide layer of 75% Dy and 25% La", "family": "dipole layers between amorphous silica and largely crystalline hafnia", "design": {"dopant": "La", "codopant": "Dy", "share": 75}, "added_cations_1e14_per_cm2": {"Dy": 5.44, "La": 1.81}, "method": "Learned potentials made this structure. NEP89 quenched the two films, and PET-MAD relaxed them, and then, with every mass set to 25 u, melted the middle of the stack at 5000 K, held it at 3200 K for 4.5 ps, cooled it to 1400 K in 9 ps and then to 100 K, and relaxed it. r²SCAN in our DFT code at 500 eV (PAW, Γ point, dipole correction) then relaxed it for up to 12 steps, towards 0.12 eV/Å. Atoms tagged 0 stayed where the potentials put them, and those tagged 2 moved as one body. The undoped stacks' and crystalline oxides' values were calculated beforehand in our DFT code, with the same PAW files. A threshold shift is the vacuum step of a blank, which is the same stack with a layer of HfO₂, less this stack's. The learned potential is poor for open 4f shells, so it melted Y in place of Dy, and only the DFT relaxation tells the two apart. There Dy is trivalent, with its 4f electrons held in the core, so their levels are left out of the gap.", "check_against_measurements": "This method missed its check: for six elements, differences between mean shifts were 0.32 V off, where 0.25 was allowed and predicting no change gives 0.44. That supports a large change's direction, and not its size. The other quantities are unchecked. Measured with Dy alone, in other stacks: about −0.25 V from a 1 nm cap, of which an unknown share reached the interface (Van Elshocht et al., Journal of Vacuum Science and Technology B 27, 209, 2009).", "limits": "There is no silicon channel, gate metal or fixed charge, and the layer was put at the interface by hand. The potentials have no explicit long-range electrostatics. PET-MAD's energies favour large dipoles more than r²SCAN's do, so it probably exaggerates differences between layers. The slab's free faces can set its gap. The melt's height is fixed by an assumed volume for each oxide, which the added thickness mostly repeats.", "note": "This is one small glass. Its step scatters from glass to glass by 0.6 to 1.2 V, depending on the layer, so only the mean of many is a prediction. A state's shares are as our DFT code divides it among the atoms, and another division would give other shares.", "caution": "Some of these results are doubtful; see the notes after them.", "zero_of_the_shifts": "The blank only adds HfO₂ to HfO₂, which should shift nothing, yet its vacuum step lies 0.26 ± 0.05 V from that of the stack with no layer, for an unknown cause. So the zero of these shifts is unsure by about that much, and those from the blank were mostly more negative than the measured ones.", "threshold_shift_of_all_cells_V": {"mean": -0.403, "standard_error": 0.076, "cells": 128, "mean_from_the_stack_with_no_layer": -0.138}, "r2SCAN": {"vacuum_step_hafnia_less_silica_eV": -1.459, "slab_gap_eV": 4.395, "highest_filled_state_shares": {"O": 0.94, "Si": 0.02, "Hf": 0.0, "Dy": 0.02, "La": 0.01}, "lowest_empty_state_shares": {"O": 0.4, "Si": 0.0, "Hf": 0.6, "Dy": 0.0, "La": 0.0}, "threshold_shift_V": -0.399, "largest_force_left_eV_per_angstrom": 1.149, "dopants": {"Dy": {"effective_coordination_number": 5.1, "oxygen_bond_angstrom": 2.251, "share_of_its_oxygens_on_Si": 0.45, "share_of_its_oxygens_on_Hf": 0.45}, "La": {"effective_coordination_number": 6.09, "oxygen_bond_angstrom": 2.489, "share_of_its_oxygens_on_Si": 0.64, "share_of_its_oxygens_on_Hf": 0.09}}, "Si_O_Si_bridges": 41, "oxygens_on_one_Si": 14, "O_O_bonds": 0}, "structure_from_the_learned_potentials": {"cell_angstrom": [10.5, 10.5, 29.0], "elements": "O O Si O Si O O O O O Si Si O O O O O O O Si O O Si O O O O O Si O O O O Si O Si O Si O O Si O O O Si O O O Si O Si Si Si Si Si O O O O O O O O O Si Si Si Si O Si O Si Hf O O O Hf Hf O O O O O O Hf Hf O O O O O O O O O O O O O O O Hf Hf O O Hf Hf O O Hf Hf O O O Hf O O Hf Hf Hf O Hf O O O O O Hf O O Hf Hf O Hf O O O O Hf Hf O O Hf Hf O O Dy O Dy O O O Dy O La Dy O Dy O O O La O Dy", "tags": "00010011011110000011101100110101000001010110010010111111110011111000000011221221212122212111122122222211211112222122112211212112221121111212111211111111111111111111", "positions_angstrom": [[3.497, 2.172, 6.114], [4.709, 10.22, 8.441], [0.591, 2.062, 8.476], [7.528, 2.603, 9.272], [2.102, 1.363, 6.124], [1.678, 7.81, 5.017], [0.802, 2.077, 10.083], [9.931, 4.447, 12.122], [9.574, 1.588, 8.133], [8.605, 0.329, 10.286], [6.936, 4.056, 9.648], [9.313, 3.822, 13.517], [5.972, 3.8, 11.013], [1.025, 2.388, 5.459], [9.637, 4.157, 6.207], [4.038, 8.484, 5.669], [7.383, 0.137, 8.083], [5.687, 0.768, 6.274], [6.673, 9.571, 11.587], [6.364, 3.218, 12.578], [10.022, 6.434, 10.341], [10.448, 8.305, 8.749], [4.475, 1.02, 9.367], [8.018, 5.008, 10.34], [1.365, 6.654, 7.397], [8.922, 6.267, 7.828], [8.118, 8.169, 9.771], [2.335, 7.773, 9.677], [2.509, 8.99, 5.774], [10.08, 7.904, 14.153], [2.26, 10.498, 5.249], [3.044, 0.926, 10.06], [4.19, 7.248, 8.045], [8.236, 1.189, 8.951], [9.948, 6.637, 5.482], [6.011, 10.142, 7.416], [7.526, 5.428, 5.788], [3.754, 6.827, 9.564], [5.747, 3.474, 6.189], [4.63, 0.514, 15.996], [4.978, 2.168, 6.729], [9.931, 4.741, 14.724], [9.849, 2.337, 13.911], [4.911, 2.234, 8.372], [9.001, 5.64, 6.336], [9.121, 9.071, 12.131], [5.216, 6.1, 6.149], [1.629, 1.094, 7.673], [1.954, 1.538, 11.125], [0.963, 3.523, 7.836], [3.376, 4.479, 16.54], [9.305, 7.232, 9.106], [9.093, 5.609, 11.37], [5.834, 0.402, 11.998], [8.123, 9.388, 10.871], [4.96, 3.517, 13.319], [7.684, 3.892, 13.241], [2.582, 2.685, 12.086], [6.573, 4.87, 8.242], [2.074, 9.091, 7.327], [7.537, 8.577, 14.232], [5.52, 1.071, 10.564], [4.536, 7.35, 10.87], [6.695, 1.611, 12.689], [8.693, 7.951, 13.339], [6.244, 4.941, 6.635], [4.938, 7.596, 6.677], [1.471, 7.997, 8.322], [6.199, 8.6, 6.949], [1.042, 6.544, 5.798], [1.518, 5.007, 5.514], [0.704, 3.779, 6.234], [9.719, 9.176, 19.88], [2.834, 2.146, 18.339], [6.408, 6.5, 22.168], [9.908, 3.977, 21.978], [6.411, 3.873, 19.73], [8.158, 5.385, 22.46], [8.154, 9.264, 23.914], [7.956, 7.974, 19.98], [6.408, 3.976, 21.977], [8.102, 10.494, 20.243], [2.908, 6.5, 22.17], [4.795, 2.6, 19.699], [4.657, 5.386, 22.46], [1.156, 0.137, 22.446], [8.161, 6.825, 23.98], [8.245, 2.725, 19.767], [9.907, 1.257, 22.16], [3.457, 5.27, 9.776], [7.228, 7.712, 17.364], [6.559, 2.65, 17.904], [1.158, 10.19, 20.323], [4.655, 9.265, 23.918], [4.658, 6.824, 23.983], [1.179, 5.076, 20.233], [6.405, 9.228, 21.965], [4.656, 4.011, 23.93], [9.908, 6.503, 22.158], [4.656, 1.569, 23.975], [9.908, 9.231, 21.963], [6.408, 7.975, 23.551], [5.368, 6.906, 17.534], [4.666, 10.338, 20.375], [2.908, 9.226, 21.964], [8.346, 6.47, 18.673], [9.98, 3.782, 19.785], [10.112, 7.64, 18.665], [4.87, 8.317, 16.226], [1.156, 5.385, 22.459], [9.908, 7.973, 23.546], [1.158, 4.011, 23.931], [1.157, 1.569, 23.977], [2.713, 4.762, 18.059], [2.908, 7.974, 23.551], [2.907, 1.252, 22.159], [9.919, 5.15, 18.195], [4.809, 1.673, 17.746], [9.908, 2.719, 23.558], [6.407, 2.718, 23.557], [2.538, 10.074, 18.148], [1.155, 1.108, 18.756], [8.156, 4.011, 23.933], [8.28, 5.212, 20.316], [2.906, 3.976, 21.975], [1.79, 7.207, 16.658], [4.84, 8.062, 19.137], [4.656, 0.136, 22.445], [1.153, 6.824, 23.981], [6.407, 1.252, 22.162], [8.162, 1.253, 18.192], [3.016, 3.695, 19.867], [8.157, 1.569, 23.979], [3.057, 9.131, 19.848], [2.164, 7.458, 19.638], [6.357, 0.048, 18.209], [9.903, 10.491, 18.416], [1.156, 9.264, 23.917], [1.209, 6.342, 18.396], [8.157, 0.139, 22.445], [1.109, 2.516, 20.184], [4.166, 3.064, 16.321], [6.358, 9.313, 19.833], [2.907, 2.718, 23.555], [8.409, 6.582, 12.487], [1.699, 1.246, 15.212], [3.566, 4.719, 11.838], [2.549, 6.332, 12.892], [1.211, 6.496, 14.614], [4.541, 0.08, 12.912], [2.058, 8.905, 14.227], [8.205, 0.679, 16.322], [6.711, 9.58, 15.969], [1.485, 0.248, 12.001], [0.173, 10.439, 13.852], [0.396, 3.0, 15.82], [4.413, 5.66, 16.317], [3.726, 1.819, 14.379], [6.573, 5.408, 18.373], [10.244, 2.456, 17.912], [4.614, 5.003, 20.336], [3.042, 8.608, 12.123], [2.092, 4.426, 15.527], [2.965, 9.245, 16.149]]}, "structure_after_r2SCAN": {"cell_angstrom": [10.5, 10.5, 29.0], "elements": "O O Si O Si O O O O O Si Si O O O O O O O Si O O Si O O O O O Si O O O O Si O Si O Si O O Si O O O Si O O O Si O Si Si Si Si Si O O O O O O O O O Si Si Si Si O Si O Si Hf O O O Hf Hf O O O O O O Hf Hf O O O O O O O O O O O O O O O Hf Hf O O Hf Hf O O Hf Hf O O O Hf O O Hf Hf Hf O Hf O O O O O Hf O O Hf Hf O Hf O O O O Hf Hf O O Hf Hf O O Dy O Dy O O O Dy O La Dy O Dy O O O La O Dy", "tags": "00010011011110000011101100110101000001010110010010111111110011111000000011221221212122212111122122222211211112222122112211212112221121111212111211111111111111111111", "positions_angstrom": [[3.497, 2.172, 6.114], [4.709, 10.22, 8.441], [0.591, 2.062, 8.476], [7.526, 2.592, 9.238], [2.102, 1.363, 6.124], [1.678, 7.81, 5.017], [0.836, 2.072, 10.075], [10.055, 4.226, 11.919], [9.574, 1.588, 8.133], [8.64, 0.31, 10.265], [6.979, 4.055, 9.614], [9.466, 3.761, 13.38], [6.061, 3.815, 10.99], [1.025, 2.388, 5.459], [9.637, 4.157, 6.207], [4.038, 8.484, 5.669], [7.383, 0.137, 8.083], [5.687, 0.768, 6.274], [6.728, 9.573, 11.539], [6.454, 3.204, 12.532], [10.172, 6.33, 10.2], [10.448, 8.305, 8.749], [4.469, 1.019, 9.36], [8.128, 4.965, 10.24], [1.365, 6.654, 7.397], [8.922, 6.267, 7.828], [8.156, 8.107, 9.791], [2.337, 7.713, 9.65], [2.509, 8.99, 5.774], [10.049, 7.872, 14.184], [2.26, 10.498, 5.249], [3.058, 0.862, 10.098], [4.19, 7.248, 8.045], [8.236, 1.189, 8.951], [9.948, 6.637, 5.482], [6.011, 10.142, 7.416], [7.526, 5.428, 5.788], [3.79, 6.796, 9.549], [5.747, 3.474, 6.189], [5.046, 0.238, 15.541], [4.978, 2.168, 6.729], [10.145, 4.774, 14.479], [10.035, 2.329, 13.886], [4.911, 2.234, 8.372], [9.001, 5.64, 6.336], [9.193, 8.997, 12.078], [5.216, 6.1, 6.149], [1.629, 1.094, 7.673], [1.952, 1.526, 11.144], [0.963, 3.523, 7.836], [3.902, 4.237, 15.953], [9.337, 7.202, 9.092], [9.287, 5.454, 11.214], [5.862, 0.379, 11.92], [8.18, 9.362, 10.847], [5.048, 3.526, 13.24], [7.826, 3.811, 13.166], [2.668, 2.669, 12.056], [6.573, 4.87, 8.242], [2.074, 9.091, 7.327], [7.461, 8.184, 13.919], [5.562, 1.092, 10.511], [4.56, 7.404, 10.817], [6.698, 1.574, 12.663], [8.791, 7.801, 13.195], [6.244, 4.941, 6.635], [4.938, 7.596, 6.677], [1.471, 7.997, 8.322], [6.199, 8.6, 6.949], [1.042, 6.544, 5.798], [1.518, 5.007, 5.514], [0.704, 3.779, 6.234], [10.518, 8.757, 19.159], [3.467, 1.832, 17.833], [7.013, 6.223, 21.482], [10.513, 3.7, 21.292], [7.022, 3.568, 19.069], [8.762, 5.107, 21.774], [8.758, 8.986, 23.228], [8.708, 7.593, 19.529], [7.012, 3.698, 21.29], [8.732, 10.113, 19.47], [3.512, 6.222, 21.484], [5.41, 2.325, 19.161], [5.262, 5.108, 21.774], [1.761, -0.14, 21.76], [8.765, 6.548, 23.294], [8.78, 2.371, 19.278], [10.511, 0.979, 21.474], [3.544, 5.235, 9.762], [7.474, 7.679, 17.3], [7.198, 2.316, 17.328], [1.76, 10.093, 19.667], [5.26, 8.987, 23.232], [5.262, 6.547, 23.297], [1.766, 4.852, 19.612], [7.009, 8.951, 21.278], [5.26, 3.734, 23.243], [10.512, 6.225, 21.472], [5.26, 1.292, 23.289], [10.512, 8.954, 21.276], [7.013, 7.697, 22.864], [5.731, 6.503, 17.117], [5.248, 9.97, 19.676], [3.512, 8.948, 21.278], [8.845, 6.22, 18.084], [10.51, 3.439, 19.168], [10.522, 7.303, 17.713], [5.283, 7.98, 15.896], [1.761, 5.108, 21.773], [10.512, 7.695, 22.859], [1.763, 3.734, 23.245], [1.761, 1.291, 23.291], [3.234, 4.535, 17.464], [3.512, 7.697, 22.865], [3.511, 0.974, 21.472], [10.569, 4.776, 17.508], [5.398, 1.374, 17.26], [10.512, 2.441, 22.872], [7.011, 2.44, 22.87], [3.112, 9.763, 17.573], [1.732, 0.839, 17.987], [8.76, 3.733, 23.246], [8.857, 4.888, 19.623], [3.51, 3.698, 21.289], [2.438, 6.96, 16.268], [5.169, 7.598, 18.729], [5.26, -0.142, 21.758], [1.757, 6.546, 23.294], [7.011, 0.975, 21.476], [8.76, 0.866, 17.725], [3.592, 3.399, 19.223], [8.761, 1.292, 23.292], [3.586, 8.82, 19.248], [2.087, 7.504, 19.196], [6.854, -0.213, 17.678], [10.579, 10.08, 17.683], [1.76, 8.986, 23.231], [1.674, 6.105, 17.916], [8.761, -0.139, 21.759], [1.68, 2.309, 19.437], [4.708, 2.821, 15.905], [6.991, 8.851, 19.13], [3.512, 2.44, 22.868], [8.732, 6.402, 12.39], [1.893, 1.136, 15.377], [3.631, 4.712, 11.83], [2.472, 6.346, 12.628], [1.311, 6.585, 14.383], [4.526, 0.022, 12.753], [2.056, 8.756, 14.036], [8.765, 0.225, 15.779], [6.961, 9.379, 15.578], [1.46, 0.31, 12.084], [0.145, 10.378, 14.146], [0.704, 3.133, 15.612], [4.947, 5.389, 15.669], [3.772, 1.779, 14.125], [7.172, 5.085, 17.629], [10.568, 2.112, 17.449], [5.213, 4.771, 19.598], [2.945, 8.693, 11.888], [2.621, 4.054, 14.949], [3.483, 9.027, 15.63]]}, "notes_on_the_results": {"known_limit": "Where our DFT code holds a lanthanide's 4f shell in the core, it uses pslibrary's PAW files with an added f projector. That projector was set by agreement with VASP, so a repeat in VASP isn't wholly independent. "}, "run_times": ["melt and quench of 2 cells with the learned potential PET-MAD, 64 runs (164 atoms): 2,496 to 7,906 s each on 4 vCPUs (AMD EPYC, Intel Xeon).", "r²SCAN relaxation in our DFT code, 128 runs (164 atoms): 144 to 1,318 s each on 16 vCPUs (AMD EPYC, Intel Xeon).", "HSE06 single point in our DFT code, 4 runs (164 atoms): 440 to 667 s each on 16 vCPUs (AMD EPYC)."]}